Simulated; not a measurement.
{"step": "Ru(C2H5)(Cp)* → Ru(C2H5)* + (Cp)*", "abbreviations": {"Cp": "cyclopentadienyl, C5H5"}, "face": "Ru(0001)", "about": "Part of a network of reactions for the thermal atomic layer deposition of Ru on itself. The slab was cut from the crystal at rev-vdW-DF2's lattice (a = 2.711, c = 4.276 Å), and is 6.4 Å thick, with its lowest 50% of atoms held. In rev-vdW-DF2's tests of this slab with Cl, CO and an adatom, a finer k-mesh than the energies' moved an energy of adsorption by up to 0.01 eV (0.5%), a wider cell (where the site was the same) by 0.01 eV (0.6%), and more held layers by 0.07 eV (3.3%), where the percentages are of those energies' mean size.", "method": "Plane-wave PAW DFT in our DFT code. rev-vdW-DF2 made the structures and vibrations, from starts that learned potentials proposed, and r²SCAN+rVV10, optB88-vdW and RPBE are single points on those structures. optB88-vdW is close kin to rev-vdW-DF2, so their agreement shows little, and RPBE has no dispersion, so it binds large fragments too weakly. A star marks what is adsorbed. Each fragment is alone in its cell on a clean face, where a film that grows is crowded and rough. Energies are electronic, with no zero-point energy unless they say so. The slab is Ru64, with its lowest 32 atoms held, in a cell of 1.02 nm² by 25 Å, with a dipole correction. Its k-mesh is 2×2 shifted for structures and 3×3 shifted for energies, which are extrapolated from a Gaussian smearing of 0.2 eV. Each energy had a search for lower electronic states. rev-vdW-DF2's also tested for a magnet, and the other methods have spin only where it found one. Wavenumbers are with the slab held still, so by the reduced mass the stretch of a bond to one of its atoms is too low, by up to about half where that atom is much the lighter. Reactants and products are each at their lowest found, and apart, from runs that aren't among those timed here. Atoms count as bonded within 1.22 times the sum of their covalent radii plus 0.1 Å, and hollows of different stacking aren't told apart.", "search": "The learned potential PET-MAD began 96 scans, and refined the lowest, which it also tried at 72 other places. Another learned potential climbed from 32 copies of the lowest tops. DFT tried 4 of the lowest paths, and a lower one may exist. Moves between sites and conformers are taken to be faster than the step. One calculator jumped between all these structures, which is the likely cause of any warning on its trajectory's energy. This is a second and harder search, whose top is given in place of the first one's.", "known_errors": ["Against 15 barriers of small molecules on Ru, Rh, Ir and NiAl, derived from measurements (three are those of functionals that match molecular beams, one of them RPBE), the mean absolute error was 0.41 eV (46% of the mean size) in rev-vdW-DF2, 0.50 (55%) in r²SCAN+rVV10, 0.35 (39%) in optB88-vdW and 0.16 (18%) in RPBE. On average rev-vdW-DF2 put the 7 from the gas 0.56 eV (77%) too low, the 5 splittings on the surface 0.29 eV (31%) too low and the 3 recombinations 0.28 eV (22%) too high. In rev-vdW-DF2, 29 differences between them of over 0.2 eV (0.87 on average) were 58% off, and 86% had the right sign. So rev-vdW-DF2 missed our pass mark (0.2 eV and 25%, with differences under 50% off and 85% right in sign). RPBE met it. Trends between faces are barely tested. No measured case had a halogen, a precursor or a large ligand, or was on Mo or a silicide.", "In all 26 whole reactions that were checked against tabulated enthalpies (of metal halides, carbonyls and RuO₄), all four methods put the way from the gaseous precursor to the film too far uphill, by a mean 1.6 to 1.9 eV a molecule (47% to 57% of the mean size). Their spread doesn't show this error, and how it's shared among the steps is unknown.", "A random 162 steps were searched again on PET-MAD alone, about three times as hard and from another seed. In rev-vdW-DF2 its top was over 0.1 eV lower (about 14% of a typical barrier) in 24, and that much higher in 11. Only 10 of the lower ones were converged saddles that lead to the products, and those were at most 0.5 eV lower.", "As a test of the program alone, VASP made r²SCAN+rVV10 single points on the same structures for 1099 steps of smaller fragments without spin. Its barriers differed from our DFT code's by a mean 0.004 eV (0.6% of their mean size), and by at most 0.03."], "outcome": "The top is a saddle that was converged on DFT's forces, with a negative curvature along its mode. DFT relaxations from its two sides gave the structures before and after it. Those could stop at 0.05 eV/Å, so either may be a shelf and no true minimum.", "reaction_energy_eV": {"rev-vdW-DF2": -0.42, "r²SCAN+rVV10": -0.43, "optB88-vdW": -0.39, "RPBE": -0.48, "range": "0.09 eV, 21% of their mean size (0.04 eV without RPBE)", "signs": "agree"}, "in_rev-vdW-DF2": {"apart": {"Ru(C2H5)(Cp)*": "Ru to 3 Ru; C to 1 Ru (×5)", "Ru(C2H5)*": "Ru to 3 Ru", "(Cp)*": "C to 1 Ru (×5)"}, "along_the_path": {"before": {"eV_against_the_top_on_the_structures_mesh": -0.26, "parting_Ru1–C13_Å": 2.43, "bonded": "Ru to 3 Ru; C to 1 Ru (×5)"}, "top": {"eV_against_the_top_on_the_structures_mesh": 0.0, "parting_Ru1–C13_Å": 3.1, "bonded": "Ru to 3 Ru; C to 1 Ru (×5)"}, "after": {"eV_against_the_top_on_the_structures_mesh": -0.55, "parting_Ru1–C13_Å": 3.93, "bonded": "Ru to 3 Ru; C to 1 Ru (×5)"}}, "at_the_top": {"bonds_to_the_slab_Å": {"Ru1–Ru(s)": [2.35, 2.36, 2.49], "C9–Ru(s)": [2.34], "C11–Ru(s)": [2.19], "C13–Ru(s)": [2.35], "C15–Ru(s)": [2.15], "C17–Ru(s)": [2.32]}, "own_bonds_Å": {"Ru1–C2": 2.07, "C2–C5": 1.52, "C9–C11": 1.44, "C11–C13": 1.47, "C13–C15": 1.48, "C9–C17": 1.47, "C15–C17": 1.47}, "bader_charge_e": -0.41, "bader_charges_e": {"Ru1": 0.19, "C2": -0.23, "C5": 0.03, "C9": -0.13, "C11": -0.12, "C13": -0.12, "C15": -0.13, "C17": -0.14}, "work_function_eV": {"clean": 5.3, "with_it": 4.25}, "d_band_centre_of_the_bonded_atoms_when_clean_eV": -1.46, "largest_move_of_a_slab_atom_Å": 0.2, "wavenumbers_cm-1": "117i 35 54 77 84 102 111 142 191 203 214 249 279 339 465 508 528 539 667 689 742 754 765 845 856 870 879 908 919 964 987 1012 1019 1106 1188 1201 1237 1262 1307 1318 1350 1366 1433 1434 2870 2908 2919 2963 2974 3006 3048 3061 3072 3083", "structure_Å": "Ru1 0.00 0.00 1.77; C2 0.00 -0.45 3.79; H3 -0.82 0.18 4.19; H4 0.96 -0.04 4.15; C5 -0.18 -1.92 4.14; H6 0.62 -2.54 3.70; H7 -0.16 -2.08 5.23; H8 -1.14 -2.31 3.76; C9 -1.02 5.14 2.11; H10 -1.77 5.87 2.45; C11 -1.20 3.72 2.19; H12 -2.10 3.25 2.60; C13 0.12 3.07 2.19; H14 0.31 2.23 2.87; C15 1.12 4.15 2.14; H16 2.08 4.05 2.66; C17 0.42 5.44 2.08; H18 0.84 6.33 2.55; Ru(s) -1.46 -0.63 0.04; Ru(s) 0.02 1.90 0.16; Ru(s) 1.48 -0.63 0.04; Ru(s) -1.40 4.13 0.04; Ru(s) 1.38 4.14 0.01; Ru(s) 0.04 6.49 0.05"}}, "doubts": ["Some of these results are doubtful; see the notes after them."], "notes_on_the_results": {"doubts": ["Ru(C2H5)(Cp)* has a ring that lies on the slab, and holds its Ru by only one carbon, so it's well on the way to splitting."]}, "run_times": ["a search for a fragment's poses with the learned potential PET-MAD (82 atoms): 1,964 s on 16 vCPUs (Intel Xeon 6975P-C).", "a search for a step's saddles with the learned potential PET-MAD (82 atoms): 3,755 s on 16 vCPUs (Intel Xeon 6975P-C).", "rev-vdW-DF2 search for a saddle and its ends in our DFT code, with the learned potential PET-MAD choosing the steps, 2 runs (82 atoms): 790 to 1,517 s each on 16 vCPUs (Intel Xeon 6975P-C).", "rev-vdW-DF2 relaxation of a slab in our DFT code (64 atoms): 29 s on 16 vCPUs (AMD EPYC).", "rev-vdW-DF2 single point on a slab in our DFT code, with a search for lower electronic states, 3 runs (64 to 82 atoms): 18 to 850 s each on 16 vCPUs (AMD EPYC, AMD EPYC 9755).", "r²SCAN+rVV10 single point on a slab in our DFT code, with a search for lower electronic states, 2 runs (64 to 82 atoms): 115 to 292 s each on 16 vCPUs (AMD EPYC, AMD EPYC 9755).", "optB88-vdW single point on a slab in our DFT code, with a search for lower electronic states, 2 runs (64 to 82 atoms): 35 to 94 s each on 16 vCPUs (AMD EPYC, AMD EPYC 9755).", "RPBE single point on a slab in our DFT code, with a search for lower electronic states, 2 runs (64 to 82 atoms): 31 to 98 s each on 16 vCPUs (AMD EPYC, AMD EPYC 9755).", "searches for saddles and their ends with a learned potential, and not DFT (82 atoms): 30 s on one shared H100.", "rev-vdW-DF2 force constants of an adsorbate by finite differences in our DFT code, 3 runs (82 atoms): 868 to 1,995 s each on 16 vCPUs (AMD EPYC 9755, Intel Xeon 6975P-C)."]}